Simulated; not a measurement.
{"formula": "Tl2HfBr4Cl2", "space_group": "C2/m", "property": "refractive index and optical absorption", "method": {"name": "r²SCAN+rVV10 by independent particles, moved to HSE06's gap, without excitons, local fields, phonons or spin–orbit coupling", "program": "dft", "known_error": "In our tests on 54 crystals with direct gaps over 1.2 eV, it missed the refractive index measured below the gap by 3% on average, while Abbe numbers were about a quarter too high, and absorption near the edge was often only half the measured."}, "notes": ["If p, d or f levels of Tl form a band edge, spin–orbit coupling mixes them, which can brighten a weak or forbidden transition, though not one that parity forbids, and can shrink the spread between polarisations.", "The onsets rest on HSE06's gap, which is too narrow in such halides, and leave out excitons, which lower a real edge and so take back part of that error. In our tests on five, that gap lay from 1.5 eV under the measured edge of absorption to 0.3 above it.", "In our tests on five halides of Tl or Pb, HSE06's gap with the coupling was 0.4 to 1.0 eV narrower than the measured one.", "The remaining notes are on the crystal's structure and ground state.", "The gap of a halide in r²SCAN+rVV10 is typically 25 to 35% too narrow, by our tests."], "caution": "Some of these results are doubtful; see the notes after them.", "structure": {"cell": {"a": 12.177, "b": 7.383, "c": 7.535, "beta": 127.56}, "sites": [["Tl", "4i", 0.2477, 0, 0.731], ["Hf", "2a", 0, 0, 0], ["Br", "8j", 0.0318, 0.249, 0.7879], ["Cl", "4i", 0.2476, 0, 0.2996]], "relaxed_in": "r²SCAN+rVV10", "starting_structure": "a calculated one from the Alexandria database"}, "values": {"refractive_index_at_long_wavelengths": 2.08, "electronic_permittivity": 4.34, "refractive_index_at_589_nm": 2.16, "refractive_index_at_589_nm_by_polarisation": {"at 51° from a": 2.14, "along b": 2.15, "at 14° from c": 2.18}, "birefringence_at_long_wavelengths": 0.039, "birefringence_at_589_nm": 0.046, "abbe_number": 21, "onset_of_direct_absorption_at_1_per_μm_eV": 4.45, "onset_above_band_gap_eV": 0.31, "onset_of_direct_absorption_at_10_per_μm_eV": 4.62, "direct_absorption_at_589_nm_per_μm": 0, "efficiency_of_an_ideal_solar_cell_0.5_μm_thick_by_direct_absorption_percent": 0.0}, "ground_state": {"method": "r²SCAN+rVV10", "program": "dft", "energy_above_hull_meV_per_atom": 0, "magnetic_order": "none"}, "notes_on_the_results": {"notes": ["Every transition is moved up by 0.75 eV, which makes the least direct gap 4.26 eV, as in HSE06. The band gap in HSE06 is 4.14 eV, and without phonons nothing is absorbed between the two.", "The transition across r²SCAN+rVV10's least direct gap, at Γ, is forbidden or nearly so: its Kane energy 2|p|²/m is under 0.01 eV. The first transition at that point whose mean Kane energy is 1 eV or more lies 0.78 eV higher.", "Some polarisation reaches 1 per μm at 4.42 eV, and at 4.57 eV all of them do, a spread of 0.14 eV. The first polarisation lies along b and the last at 56° from a, 90° apart.", "Up to 11 eV, the mean ε₂, smoothed by 0.1 eV, has peaks of 6.1 at 5.2 eV, 5.8 at 6.2 eV and 5.9 at 7.0 eV.", "Spin–orbit coupling, which is left out, narrows the least direct gap by 0.26 eV, and may move the onsets by as much."]}, "run_times": {"this_property": ["HSE06 single point with band energies (9 atoms, 3×3×3 k-mesh, bands at 8 k-points): 25 s on 16 vCPUs (Intel Xeon).", "r²SCAN+rVV10 single point with independent-particle optics (9 atoms, 4×4×4 k-mesh, 100 bands, k·p interpolation between the k-points): 60 s on 4 vCPUs (Intel Xeon).", "r²SCAN+rVV10 single point with independent-particle optics (9 atoms, 4×4×4 k-mesh, 1 k-point for the optics, 29 empty bands): 33 s on 4 vCPUs (Intel Xeon).", "Together these used 13 vCPU-minutes."]}}